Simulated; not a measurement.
{"formula": "Sr2TaVO6", "space_group": "I4/m", "property": "phonon spectrum", "method": {"name": "harmonic phonons by finite displacements in r²SCAN+U", "program": "The DFT code for the forces and phonopy 4.13 for the interpolation, with our own scripts for the force constants and sums", "known_error": "In our tests of r²SCAN on magnetic insulators, mostly with a U, the highest optical frequency at Γ, without any longitudinal shift, was typically 1% from the measured one and at worst 35% (17 crystals), and the entropy, which lacks the spins' part, up to 22% too low (4)."}, "notes": ["The force constants are from frozen waves at 8 distinct wavevectors, on a superlattice that is at least 11 Å across.", "Its magnetic state has less symmetry than its space group, as has any distortion that comes with it, which can split modes, and where it makes two kinds of one named point, the softer is listed.", "The LO–TO splitting is from Born charges and ε∞ found by perturbation theory with PBEsol+U, on the crystal as relaxed in PBEsol+U, with a U of 2.4 eV on V, so the longitudinal modes and the highest frequency are less sure than the rest.", "The sums over the modes are given whether or not the crystal survives to each temperature, and leave out anharmonicity, thermal expansion and the spins' part.", "An instability between the calculated wavevectors could be missed, as could a weak one to a uniform strain.", "The Debye temperature is that of a Debye spectrum with the same mean frequency, and can lie far from the usual one, which rests on the sound waves.", "The dispersion's lines are in the reciprocal axes of the conventional cell, and run from Γ up to the wave that doubles the primitive cell. A point with * is interpolated, which is least sure for the lowest branches, and can make a real mode imaginary. At ζ = 0 the longitudinal modes have their shift for that direction. The moments make some equivalent directions unlike. Each line is only one of those, and its indices don't say which.", "Wavevectors q are in the reciprocal axes of the conventional cell.", "The values leave out spin–orbit coupling.", "The remaining notes are on the crystal's structure and ground state.", "In our tests on oxides, the gap in r²SCAN with a U missed measured ones by 0.5 eV on average, and was about as often too wide as too narrow.", "r²SCAN+U can choose the wrong magnetic order, or give one to a crystal that really has none.", "With a U, an order of the d orbitals can distort a crystal far more than it really does."], "caution": "Some of these results are doubtful; see the notes after them.", "structure": {"cell": {"a": 5.548, "c": 8.092}, "sites": [["Sr", "4d", 0, 0.5, 0.25], ["Ta", "2a", 0, 0, 0], ["V", "2b", 0, 0, 0.5], ["O", "4e", 0, 0, 0.2447], ["O", "8h", 0.2141, 0.286, 0]], "relaxed_in": "r²SCAN+U (U = 1 eV on V)", "starting_structure": "a calculated one from the Open Quantum Materials Database"}, "values": {"has_imaginary_modes": false, "highest_frequency_cm-1": 841, "optical_frequencies_at_gamma_cm-1": [58, 58, 132, 132, 138, 138, 144, 157, 174, 231, 231, 278, 278, 290, 306, 350, 350, 363, 423, 423, 439, 572, 572, 577, 600, 639, 839], "frequencies_at_zone_boundary_cm-1": {"q = (1/2, 1/2, 0)": [60, 92, 96, 102, 106, 133, 138, 142, 153, 169, 237, 253, 268, 270, 292, 310, 319, 331, 344, 350, 406, 407, 450, 478, 543, 554, 566, 638, 775, 812], "q = (1/2, 0, 1/2)": [80, 94, 101, 104, 120, 120, 158, 165, 183, 185, 194, 217, 224, 261, 277, 294, 323, 341, 344, 365, 402, 406, 439, 471, 564, 590, 610, 627, 774, 822], "q = (0, 0, 1)": [88, 88, 99, 99, 111, 131, 140, 140, 157, 205, 219, 219, 262, 262, 262, 274, 274, 319, 353, 353, 401, 401, 463, 481, 560, 563, 563, 604, 751, 831]}, "dispersion_cm-1": {"(ζ, 0, 0)": {"ζ = 0": [0, 0, 0, 58, 58, 132, 138, 138, 144, 146, 157, 174, 231, 263, 278, 290, 306, 328, 350, 363, 423, 423, 433, 439, 572, 577, 600, 639, 737, 839], "ζ = 1/2*": [86, 88, 103, 109, 112, 130, 152, 166, 175, 176, 185, 211, 236, 270, 290, 303, 319, 342, 344, 357, 396, 401, 460, 460, 564, 577, 610, 624, 784, 825], "ζ = 1": [88, 88, 99, 99, 111, 131, 140, 140, 157, 205, 219, 219, 262, 262, 262, 274, 274, 319, 353, 353, 401, 401, 463, 481, 560, 563, 563, 604, 751, 831]}, "(ζ, ζ, 0)": {"ζ = 0": [0, 0, 0, 58, 58, 132, 138, 138, 144, 146, 157, 174, 231, 263, 278, 290, 306, 328, 350, 363, 423, 423, 433, 439, 572, 577, 600, 639, 737, 839], "ζ = 1/4*": [47, 82, 92, 117, 121, 125, 130, 143, 159, 166, 174, 213, 271, 280, 287, 295, 299, 314, 350, 353, 423, 429, 437, 453, 573, 582, 590, 648, 773, 837], "ζ = 1/2": [60, 92, 96, 102, 106, 133, 138, 142, 153, 169, 237, 253, 268, 270, 292, 310, 319, 331, 344, 350, 406, 407, 450, 478, 543, 554, 566, 638, 775, 812]}, "(0, 0, ζ)": {"ζ = 0": [0, 0, 0, 58, 58, 132, 132, 138, 138, 144, 173, 174, 231, 231, 278, 278, 306, 317, 350, 350, 423, 423, 439, 445, 572, 572, 600, 639, 709, 839], "ζ = 1/2*": [63, 64, 111, 112, 114, 128, 132, 133, 156, 162, 162, 193, 239, 239, 279, 289, 289, 312, 343, 343, 418, 418, 452, 462, 567, 567, 602, 604, 734, 833], "ζ = 1": [88, 88, 99, 99, 111, 131, 140, 140, 157, 205, 219, 219, 262, 262, 262, 274, 274, 319, 353, 353, 401, 401, 463, 481, 560, 563, 563, 604, 751, 831]}}, "density_of_states": {"bin_width_cm-1": 50, "percent_of_modes": [0, 8, 15, 12, 7, 10, 10, 7, 5, 5, 0, 8, 5, 0, 0, 3, 3]}, "mean_frequency_cm-1": 326, "mean_frequency_by_element_cm-1": {"Sr": 128, "Ta": 188, "V": 312, "O": 417}, "debye_temperature_of_the_mean_frequency_K": 625, "widest_gap_cm-1": 62, "branch_groups": [{"branches": 24, "range_cm-1": [0, 481], "kinetic_energy_percent": {"O": 50, "Sr": 25, "V": 12, "Ta": 12}}, {"branches": 4, "range_cm-1": [543, 648], "kinetic_energy_percent": {"O": 99}}, {"branches": 1, "range_cm-1": [710, 786], "kinetic_energy_percent": {"O": 96}}, {"branches": 1, "range_cm-1": [808, 841], "kinetic_energy_percent": {"O": 98}}], "zero_point_energy_meV_per_atom": 60.6, "vibrational_free_energy_meV_per_atom": {"50 K": 60, "100 K": 59, "200 K": 48, "298 K": 29, "600 K": -65, "1000 K": -246}, "vibrational_entropy_J_per_K_mol_atoms": {"50 K": 1.5, "100 K": 5.8, "200 K": 14.6, "298 K": 21.9, "600 K": 37.1, "1000 K": 49.3}, "isochoric_heat_capacity_J_per_K_mol_atoms": {"50 K": 3.6, "100 K": 9.2, "200 K": 16.3, "298 K": 19.8, "600 K": 23.3, "1000 K": 24.3}, "isochoric_specific_heat_at_298_K_J_per_g_K": 0.394, "mean_on_site_force_constant_N_per_m": {"Sr": 99, "Ta": 517, "V": 324, "O": 200}, "rms_displacement_along_one_axis_at_298_K_Å": {"Sr": 0.083, "Ta": 0.052, "V": 0.055, "O": 0.087}, "rms_displacement_along_one_axis_at_0_K_Å": {"Sr": 0.041, "Ta": 0.026, "V": 0.035, "O": 0.058}, "rms_displacement_by_axis_at_298_K_Å": {"Sr": {"c": 0.082, "perpendicular to c": 0.084}, "Ta": {"c": 0.052, "perpendicular to c": 0.052}, "V": {"c": 0.054, "perpendicular to c": 0.055}, "O": {"c": 0.089, "perpendicular to c": 0.086}}}, "ground_state": {"method": "r²SCAN+U", "program": "dft", "energy_above_hull_meV_per_atom": 0, "magnetic_order": "antiferromagnetic"}, "notes_on_the_results": {"notes": ["The optical frequencies at Γ are without the shift of the longitudinal modes, which takes none above the highest.", "The zone's boundary is listed only where a wave doubles the cell. The softest mode there has 69% of its kinetic energy on O and 31% on Sr. O moves furthest.", "The forces are those of its calculated antiferromagnetic order at 0 K.", "Its d or f orbitals are ordered, and how its modes split depends on which of their states the search found.", "The remaining notes are on the crystal's structure and ground state.", "The crystal's relaxation began in space group C2/m with 10 atoms in the primitive cell, and ended within 0.03 Å of the higher symmetry of space group I4/m.", "Against the structure on which the magnetic orders were first compared, the lowest one's relaxation strains the crystal by up to 1.8% and shifts atoms by up to 0.21 Å."]}, "run_times": {"this_property": ["r²SCAN+U single point, 151 runs (spin-polarised): from 26 s (20 atoms, 240 k-points) to 3.1 min (40 atoms, 120 k-points) on 16 vCPUs (AMD EPYC), summing to 4.8 h.", "PBEsol+U single point, 4 runs (20 atoms, spin-polarised): from 11 s (24 k-points, light settings) to 20 s (36 k-points) on 4 vCPUs (AMD EPYC), summing to 62 s.", "PBEsol+U single point (20 atoms, 192 k-points, spin-polarised): 24 s on 16 vCPUs (AMD EPYC).", "PBEsol+U search for the lowest filling of the orbitals, 2 runs (20 atoms, 12 k-points, spin-polarised, light settings): 8 to 48 s each on 4 vCPUs (AMD EPYC).", "PBEsol+U relaxation, 2 runs (20 atoms, spin-polarised): 23 s (150 k-points, 2 steps) and 49 s (72 k-points, 8 steps) on 16 vCPUs (AMD EPYC).", "PBEsol+U single point with band energies, 2 runs (20 atoms, 150 k-points, spin-polarised): 25 s (bands at 74 k-points) and 40 s (bands at 275 k-points) on 16 vCPUs (AMD EPYC).", "PBEsol+U DFPT permittivity and Born charges with their ground state (20 atoms, 150 k-points, further k-points of its own for the field's response, spin-polarised): 3.5 min on 16 vCPUs (AMD EPYC).", "phonopy, phonon spectrum and thermal properties from given force constants (10 atoms): 7 s on 4 vCPUs (AMD EPYC).", "phonopy, phonon density of states from given force constants (10 atoms): 4 s on 4 vCPUs (AMD EPYC).", "phonopy, phonon dispersion from given force constants (10 atoms): 2 s on 4 vCPUs (AMD EPYC).", "Together these used 78 vCPU-hours."]}}